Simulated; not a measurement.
{"formula": "Y2ZnGa3", "space_group": "Pmm2", "property": "Bader charges", "method": {"name": "r²SCAN, with Bader's analysis of the density", "program": "our DFT code", "known_error": "In our tests on over 100 crystals, our DFT code's and VASP's mean charges of an element differed by 0.01 e in the median, and by about 0.3 e at most, in perchlorates, where our DFT code's match a calculation with all the electrons."}, "notes": ["A Bader charge is not an oxidation state: in a salt it's usually smaller, and in an alloy it also counts how the atoms share the space.", "Our own script averages the atoms' charges, and gives any maximum of the density on a bond between two like atoms of a non-metal or metalloid to those atoms.", "Electrons between the atoms, as in an electride, count as an atom's unless the density has a maximum there."], "structure": {"cell": {"a": 3.799, "b": 4.301, "c": 7.438}, "sites": [["Y", "1a", 0, 0, 0], ["Y", "1b", 0, 0.5, 0.4955], ["Zn", "1c", 0.5, 0, 0.667], ["Ga", "1c", 0.5, 0, 0.336], ["Ga", "1d", 0.5, 0.5, 0.1619], ["Ga", "1d", 0.5, 0.5, 0.8263]], "relaxed_in": "r²SCAN", "starting_structure": "a calculated one from the Alexandria database"}, "values": {"mean_charges_e": {"Y": 1.61, "Zn": -0.65, "Ga": -0.86}, "mean_basin_volumes_Å3": {"Y": 16.5, "Zn": 20.3, "Ga": 22.7}}, "ground_state": {"method": "r²SCAN", "program": "our DFT code", "energy_above_hull_meV_per_atom": 32, "magnetic_order": "none"}, "run_times": {"this_property": ["Our DFT code, r²SCAN single point with Bader charges (6 atoms, 720 k-points): 62 s on 4 vCPUs (Intel Xeon)."]}}